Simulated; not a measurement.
{"material": "amorphous Si₇₁Na₁₉Al₁₀ oxide", "family": "silicate glasses and oxynitrides", "design": {"base": "Si", "second": "Na", "second_percent": 19, "third": "Al", "third_percent": 10, "fourth": null, "fourth_percent": 0, "nitrogen": 0}, "nominal_atomic_percent": {"Al": 3.75, "Na": 7.13, "O": 62.48, "Si": 26.64}, "method": "One cell of this glass, which learned potentials quenched from the melt and DFT then relaxed. One cell's values scatter about the glass's. Springs kept the hot anions from pairing. So fast a quench leaves more disorder than a real glass has, and the composition may really crystallise or unmix. VASP then calculated the cells in r²SCAN+rVV10 at one k-point, without spin. A learned potential proposes how the ions follow a strain or a field, and directions in which it slides are pinned. That can leave one cell's modulus a fifth too high. The moduli are Voigt's averages, an upper bound. Neighbours are counted within 1.32 times the cation's usual distance to its three nearest anions, and their means are over the cations. The mean bond length averages each kind of bond's median. The formation energy is from the elements' crystals and molecules, with no correction. The electrons' responses are plain r²SCAN's. The spectrum is of independent electrons on a finer mesh, with the empty bands raised by HSE06's shift. Tauc's line is fitted where α is 30,000 to 200,000 per cm, and no gap is given where it ends well below the cells' lowest transitions. The index is at 633 nm, from ε∞ in a finite field, with that spectrum's dispersion.", "check_against_measurements": {"summary": "Against measurements on dense films and bulk glasses of oxides and oxynitrides, this method's mean error, and its root-mean-square error in a change, were: density 1% low and 5% (45 cases); Young's modulus 18% low and 21% (29 cases); index 1% high and 3% (34 cases); dielectric constant κ 3% low and 37% (76 cases); Tauc gap 13% low and 23% (31 cases, and 1 with no value). Over amorphous materials of all sorts, they were 1% high and 2% for 50 bond lengths, and 1% high and 13% for 53 coordination numbers. No formation energy or thermal conductivity was compared.", "properties": {"density": {"bar": "met", "least_change_taken_as_resolved": "12%"}, "Young's modulus": {"bar": "missed, with an error in a change of 21% (23% among films), against a bar of 11% and 64% for predicting no change", "least_change_taken_as_resolved": "26%"}, "refractive index": {"bar": "missed, with an error in a change of 4.1% among films, against a bar of 3.5% and 19% for predicting no change", "least_change_taken_as_resolved": "7%"}, "dielectric constant κ": {"bar": "missed, with an error in a change of 37% (45% among films), against a bar of 15% and 90% for predicting no change", "least_change_taken_as_resolved": "57%"}, "Tauc gap": {"bar": "missed, with an error in a change of 23%, against a bar of 9% and 39% for predicting no change", "least_change_taken_as_resolved": "26%"}, "mean bond length": {"bar": "missed, with an error in a change of 2.7% among films, against a bar of 2% and 22% for predicting no change", "least_change_taken_as_resolved": "4%"}, "mean coordination number": {"bar": "missed, with an error in a change of 13% (15% among films), against a bar of 10% and 69% for predicting no change", "least_change_taken_as_resolved": "17%"}}}, "atoms_in_the_cell": {"Al": 3, "Na": 7, "O": 62, "Si": 27}, "density_g_per_cm3": 2.383, "youngs_modulus_gpa": 65.141, "mean_coordination": 4.081, "mean_bond_length_angstrom": 1.79, "formation_energy_ev_per_atom": -2.931, "static_dielectric_constant": 4.948, "refractive_index": 1.493, "tauc_gap_ev": 6.605, "bulk_modulus_gpa": 31.68, "shear_modulus_gpa": 28.144, "electronic_dielectric_constant": 2.205, "hse06_gap_between_levels_at_gamma_ev": 5.711, "failures": [], "structure_from_the_learned_potential": {"cubic_cell_side_angstrom": 11.215, "positions_angstrom": {"Al": [[11.101, 9.824, 4.148], [3.584, 4.202, 4.985], [2.728, 7.128, 4.583]], "Na": [[10.284, 2.146, 8.141], [2.11, 9.192, 1.994], [3.609, 10.669, 10.298], [5.521, 7.449, 4.919], [5.867, 1.432, 5.02], [10.058, 2.113, 4.823], [10.913, 9.746, 7.609]], "O": [[2.528, 5.697, 1.885], [6.538, 3.26, 2.378], [5.985, 0.617, 2.459], [10.896, 8.535, 5.33], [0.27, 6.377, 6.755], [3.813, 5.912, 5.109], [7.833, 7.636, 3.56], [6.953, 7.972, 0.144], [9.707, 6.188, 4.777], [9.457, 1.949, 10.379], [4.908, 8.683, 9.869], [4.404, 7.166, 0.728], [9.933, 10.96, 4.745], [7.522, 9.908, 4.823], [10.864, 4.908, 0.124], [10.912, 0.073, 9.225], [0.842, 3.293, 9.512], [7.767, 3.938, 10.289], [6.382, 10.035, 8.138], [5.161, 5.534, 2.606], [9.151, 3.364, 1.327], [2.511, 1.157, 2.425], [7.986, 1.212, 5.721], [0.155, 4.362, 2.582], [9.529, 8.532, 0.292], [1.099, 6.619, 4.267], [5.121, 4.88, 7.682], [5.912, 9.242, 2.912], [7.375, 5.152, 3.988], [2.436, 3.797, 3.756], [7.124, 1.801, 0.406], [2.331, 1.443, 8.13], [8.317, 10.993, 9.689], [1.646, 10.585, 6.824], [3.885, 9.622, 7.763], [8.765, 6.335, 10.36], [2.062, 3.349, 1.155], [10.879, 9.29, 2.457], [3.542, 7.688, 3.114], [0.705, 6.067, 9.33], [2.754, 5.901, 7.854], [5.684, 7.51, 7.581], [3.356, 3.619, 9.183], [8.358, 9.908, 2.243], [2.548, 1.514, 10.745], [2.871, 8.461, 5.679], [4.065, 10.297, 1.214], [0.292, 1.705, 6.416], [1.47, 10.496, 3.889], [8.314, 8.509, 9.089], [5.698, 6.22, 9.876], [8.772, 10.24, 7.102], [3.129, 3.602, 6.553], [9.25, 5.826, 2.182], [4.105, 10.869, 3.854], [2.66, 1.203, 5.288], [10.028, 11.046, 0.584], [4.521, 2.242, 1.015], [7.548, 5.578, 8.149], [9.886, 4.489, 8.888], [5.2, 3.624, 4.523], [1.598, 8.262, 8.014]], "Si": [[5.488, 7.508, 10.842], [4.958, 10.514, 2.488], [3.551, 4.476, 7.803], [6.037, 4.404, 3.403], [5.229, 8.924, 8.29], [9.778, 0.332, 10.261], [11.093, 6.936, 5.248], [1.791, 4.338, 2.422], [9.735, 9.693, 1.419], [1.331, 6.643, 7.95], [8.548, 10.967, 5.59], [3.928, 6.483, 2.119], [10.155, 4.625, 1.551], [1.687, 1.045, 6.642], [2.637, 0.367, 3.884], [6.0, 6.047, 8.295], [8.576, 6.196, 3.619], [8.46, 5.089, 9.393], [6.011, 1.965, 1.571], [2.496, 9.23, 6.998], [0.032, 4.676, 9.798], [7.459, 9.207, 3.365], [7.968, 9.993, 8.484], [2.251, 2.442, 9.397], [8.364, 2.762, 0.028], [8.395, 7.874, 10.596], [2.92, 1.999, 1.091]]}}, "structure_relaxed_by_dft": {"cubic_cell_side_angstrom": 11.155, "positions_angstrom": {"Al": [[11.038, 9.756, 4.156], [3.543, 4.173, 4.977], [2.694, 7.089, 4.54]], "Na": [[10.172, 2.147, 8.049], [2.061, 9.12, 1.968], [3.524, 10.568, 10.209], [5.383, 7.563, 4.899], [5.805, 1.408, 5.016], [10.01, 2.126, 4.746], [10.848, 9.657, 7.589]], "O": [[2.488, 5.646, 1.865], [6.509, 3.207, 2.399], [5.953, 0.574, 2.431], [10.819, 8.483, 5.356], [0.339, 6.309, 6.721], [3.775, 5.88, 5.074], [7.83, 7.625, 3.589], [6.912, 7.937, 0.144], [9.65, 6.122, 4.799], [9.44, 1.96, 10.318], [4.875, 8.642, 9.793], [4.359, 7.094, 0.687], [9.873, 10.916, 4.7], [7.444, 9.913, 4.804], [10.805, 4.873, 0.133], [10.9, 0.07, 9.174], [0.865, 3.272, 9.455], [7.711, 3.914, 10.18], [6.358, 10.018, 8.086], [5.126, 5.474, 2.571], [9.058, 3.363, 1.318], [2.494, 1.121, 2.426], [7.954, 1.271, 5.697], [0.122, 4.304, 2.593], [9.489, 8.499, 0.291], [1.066, 6.607, 4.204], [5.132, 4.829, 7.604], [5.874, 9.148, 2.892], [7.327, 5.123, 3.984], [2.41, 3.747, 3.744], [7.079, 1.785, 0.382], [2.346, 1.413, 8.085], [8.299, 10.945, 9.668], [1.597, 10.531, 6.768], [3.867, 9.616, 7.695], [8.728, 6.296, 10.297], [2.016, 3.297, 1.148], [10.812, 9.211, 2.475], [3.516, 7.647, 3.077], [0.716, 6.049, 9.309], [2.809, 5.896, 7.887], [5.655, 7.495, 7.493], [3.394, 3.572, 9.166], [8.303, 9.886, 2.228], [2.536, 1.463, 10.69], [2.856, 8.406, 5.647], [4.019, 10.212, 1.191], [0.292, 1.734, 6.362], [1.467, 10.408, 3.898], [8.278, 8.47, 9.027], [5.693, 6.193, 9.778], [8.743, 10.234, 7.067], [3.061, 3.605, 6.546], [9.197, 5.821, 2.186], [4.094, 10.771, 3.847], [2.68, 1.191, 5.276], [10.022, 11.01, 0.606], [4.49, 2.235, 1.023], [7.55, 5.582, 8.043], [9.857, 4.46, 8.815], [5.153, 3.589, 4.529], [1.604, 8.234, 7.994]], "Si": [[5.456, 7.461, 10.762], [4.921, 10.419, 2.464], [3.562, 4.448, 7.791], [5.995, 4.365, 3.405], [5.206, 8.905, 8.22], [9.773, 0.345, 10.218], [11.033, 6.884, 5.244], [1.755, 4.291, 2.414], [9.691, 9.654, 1.425], [1.367, 6.61, 7.937], [8.501, 10.955, 5.563], [3.895, 6.43, 2.089], [10.08, 4.607, 1.551], [1.674, 1.049, 6.608], [2.631, 0.34, 3.882], [5.994, 6.025, 8.194], [8.527, 6.165, 3.633], [8.429, 5.068, 9.303], [5.983, 1.935, 1.561], [2.471, 9.197, 6.952], [0.048, 4.646, 9.749], [7.418, 9.178, 3.359], [7.942, 9.967, 8.446], [2.261, 2.41, 9.353], [8.311, 2.753, 11.154], [8.357, 7.834, 10.537], [2.895, 1.958, 1.089]]}}, "run_times": ["melt and quench on the learned potential PET-MAD-S 1.6, 6 runs (97 to 103 atoms): 6,560 to 7,535 s each on 4 vCPUs (AMD EPYC).", "r²SCAN+rVV10 relaxation in VASP, 6 runs (97 to 103 atoms): 389 to 2,500 s each on 16 vCPUs (AMD EPYC, Intel Xeon).", "r²SCAN response to a field in VASP, 4 runs (99 to 103 atoms): 1,101 to 1,928 s each on 16 vCPUs (AMD EPYC).", "r²SCAN response to a field in VASP (again, by damped steps, as the Born charges had missed their sum rule), 3 runs (99 to 101 atoms): 1,302 to 2,018 s each on 16 vCPUs (AMD EPYC, Intel Xeon).", "r²SCAN+rVV10 force constants in VASP, 4 runs (99 to 103 atoms): 802 to 1,785 s each on 16 vCPUs (AMD EPYC, Intel Xeon).", "r²SCAN+rVV10 elastic constants in VASP, 6 runs (97 to 103 atoms): 1,304 to 3,002 s each on 16 vCPUs (AMD EPYC, Intel Xeon).", "HSE06 levels in VASP, 4 runs (99 to 103 atoms): 136 to 194 s each on 16 vCPUs (AMD EPYC, Intel Xeon).", "r²SCAN optical spectrum in VASP, 4 runs (99 to 103 atoms): 485 to 840 s each on 16 vCPUs (AMD EPYC)."]}